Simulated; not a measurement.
{"formula": "HfZrRh2Sb2", "space_group": "Pm", "property": "electric field gradients and quadrupole couplings", "method": {"name": "r²SCAN", "program": "dft", "known_error": "In our tests on 74 crystals, 83 quadrupole couplings of various elements lay typically 10% from the measured ones, and within 25% four times in five, though small ones can be far off."}, "notes": ["The gradients are for atoms at rest. Vzz is the tensor's principal value of largest size. A coupling is the size of eQVzz/h, for the isotope's tabulated quadrupole moment Q (Stone, IAEA, INDC(NDS)-0833, 2021). A site's number counts its element's sites in the structure's order.", "Spin–orbit coupling is left out, which can move the gradients at and beside Hf and Sb. In our tests it moved some heavy elements' by next to nothing, and Bi's in Bi₂Se₃ by over half.", "The remaining notes are on the crystal's structure and ground state.", "The gap in r²SCAN is typically 20 to 30% too narrow, by our tests."], "caution": "Some of these results are doubtful; see the notes after them.", "structure": {"cell": {"a": 8.883, "b": 4.441, "c": 13.325, "beta": 109.47}, "sites": [["Hf", "1a", 0, 0, 0], ["Hf", "1a", 0.2497, 0, 0.4995], ["Hf", "1a", 0.4997, 0, 0], ["Hf", "1b", 0.3745, 0.5, 0.2495], ["Zr", "1a", 0.7498, 0, 0.4998], ["Zr", "1b", 0.1249, 0.5, 0.75], ["Zr", "1b", 0.6248, 0.5, 0.75], ["Zr", "1b", 0.8749, 0.5, 0.2498], ["Rh", "1a", 0.188, 0, 0.876], ["Rh", "1a", 0.4357, 0, 0.374], ["Rh", "1a", 0.6878, 0, 0.8761], ["Rh", "1a", 0.9386, 0, 0.375], ["Rh", "1b", 0.0632, 0.5, 0.1244], ["Rh", "1b", 0.312, 0.5, 0.6239], ["Rh", "1b", 0.5609, 0.5, 0.1244], ["Rh", "1b", 0.8122, 0.5, 0.6249], ["Sb", "1a", 0.1254, 0, 0.2494], ["Sb", "1a", 0.3748, 0, 0.7499], ["Sb", "1a", 0.6237, 0, 0.2494], ["Sb", "1a", 0.8752, 0, 0.7506], ["Sb", "1b", 0.0006, 0.5, 0.4998], ["Sb", "1b", 0.25, 0.5, 0.0003], ["Sb", "1b", 0.4986, 0.5, 0.499], ["Sb", "1b", 0.7499, 0.5, 0.0002]], "relaxed_in": "r²SCAN", "starting_structure": "a calculated one from the Open Quantum Materials Database"}, "values": {"sites": {"Hf1": {"Vzz_1e21_V_per_m2": 0.29, "asymmetry": 0.73, "isotope": "177Hf", "quadrupole_coupling_size_MHz": 23.9, "highest_NQR_line_MHz": 4.84}, "Hf2": {"Vzz_1e21_V_per_m2": 0.53, "asymmetry": 0.71, "isotope": "177Hf", "quadrupole_coupling_size_MHz": 43.5, "highest_NQR_line_MHz": 8.82}, "Hf3": {"Vzz_1e21_V_per_m2": 0.39, "asymmetry": 0.57, "isotope": "177Hf", "quadrupole_coupling_size_MHz": 32.1, "highest_NQR_line_MHz": 6.64}, "Hf4": {"Vzz_1e21_V_per_m2": 0.38, "asymmetry": 0.6, "isotope": "177Hf", "quadrupole_coupling_size_MHz": 30.7, "highest_NQR_line_MHz": 6.34}, "Zr1": {"Vzz_1e21_V_per_m2": 0.123, "asymmetry": 0.67, "isotope": "91Zr", "quadrupole_coupling_size_MHz": 0.523, "highest_NQR_line_MHz": 0.146}, "Zr2": {"Vzz_1e21_V_per_m2": -0.139, "asymmetry": 0.24, "isotope": "91Zr", "quadrupole_coupling_size_MHz": 0.59, "highest_NQR_line_MHz": 0.175}, "Zr3": {"Vzz_1e21_V_per_m2": -0.089, "asymmetry": 0.49, "isotope": "91Zr", "quadrupole_coupling_size_MHz": 0.38, "highest_NQR_line_MHz": 0.109}, "Zr4": {"Vzz_1e21_V_per_m2": -0.24, "asymmetry": 0.24, "isotope": "91Zr", "quadrupole_coupling_size_MHz": 1.03, "highest_NQR_line_MHz": 0.304}, "Rh1": {"Vzz_1e21_V_per_m2": -0.121, "asymmetry": 0.86}, "Rh2": {"Vzz_1e21_V_per_m2": -0.086, "asymmetry": 0.51}, "Rh3": {"Vzz_1e21_V_per_m2": 0.127, "asymmetry": 0.17}, "Rh4": {"Vzz_1e21_V_per_m2": 0.132, "asymmetry": 0.22}, "Rh5": {"Vzz_1e21_V_per_m2": 0.071, "asymmetry": 0.3}, "Rh6": {"Vzz_1e21_V_per_m2": -0.17, "asymmetry": 0.46}, "Rh7": {"Vzz_1e21_V_per_m2": 0.138, "asymmetry": 0.83}, "Rh8": {"Vzz_1e21_V_per_m2": -0.084, "asymmetry": 0.04}, "Sb1": {"Vzz_1e21_V_per_m2": 1.58, "asymmetry": 0.32, "Vzz_axis": "along c", "isotope": "121Sb", "quadrupole_coupling_size_MHz": 20.8, "highest_NQR_line_MHz": 6.11}, "Sb2": {"Vzz_1e21_V_per_m2": 2.62, "asymmetry": 0.01, "Vzz_axis": "at 54° to its shortest bond (to Rh)", "isotope": "121Sb", "quadrupole_coupling_size_MHz": 34.5, "highest_NQR_line_MHz": 10.3}, "Sb3": {"Vzz_1e21_V_per_m2": 1.28, "asymmetry": 0.01, "Vzz_axis": "towards a neighbouring Rh", "isotope": "121Sb", "quadrupole_coupling_size_MHz": 16.8, "highest_NQR_line_MHz": 5.05}, "Sb4": {"Vzz_1e21_V_per_m2": 1.34, "asymmetry": 0.8, "Vzz_axis": "at 54° to its shortest bond (to Rh)", "isotope": "121Sb", "quadrupole_coupling_size_MHz": 17.5, "highest_NQR_line_MHz": 4.8}, "Sb5": {"Vzz_1e21_V_per_m2": -1.63, "asymmetry": 0.21, "Vzz_axis": "at 33° to its shortest bond (to Rh)", "isotope": "121Sb", "quadrupole_coupling_size_MHz": 21.3, "highest_NQR_line_MHz": 6.35}, "Sb6": {"Vzz_1e21_V_per_m2": -1.32, "asymmetry": 0.93, "Vzz_axis": "at 54° to its shortest bond (to Rh)", "isotope": "121Sb", "quadrupole_coupling_size_MHz": 17.4, "highest_NQR_line_MHz": 4.65}, "Sb7": {"Vzz_1e21_V_per_m2": 1.22, "asymmetry": 0.07, "Vzz_axis": "towards a neighbouring Rh", "isotope": "121Sb", "quadrupole_coupling_size_MHz": 16.0, "highest_NQR_line_MHz": 4.8}, "Sb8": {"Vzz_1e21_V_per_m2": -2.57, "asymmetry": 0.08, "Vzz_axis": "at 55° to its shortest bond (to Rh)", "isotope": "121Sb", "quadrupole_coupling_size_MHz": 33.7, "highest_NQR_line_MHz": 10.1}}}, "ground_state": {"method": "r²SCAN", "program": "dft", "energy_above_hull_meV_per_atom": 0, "magnetic_order": "none"}, "notes_on_the_results": {"notes": ["By Löwdin's projections, Sb2's p orbital along the axis of Vzz holds 1.23 electrons, and the two across it 1.24 each on average; Sb5's p orbital along the axis of Vzz holds 1.23 electrons, and the two across it 1.23 each on average; Sb8's p orbital along the axis of Vzz holds 1.23 electrons, and the two across it 1.22 each on average. These counts move charge from anions to cations, so they compare only between sites with like neighbours, and to about 0.03 electron. In our tests an imbalance of under 0.2 electron followed the gradient poorly.", "Where the asymmetry is near 1, Vzz's sign and axis say little."]}, "run_times": {"this_property": ["r²SCAN single point with electric field gradients (24 atoms, 72 k-points): 30 s on 16 vCPUs (Intel Xeon).", "r²SCAN single point (24 atoms, 72 k-points): 63 s on 16 vCPUs (Intel Xeon).", "Together these used 25 vCPU-minutes."]}}